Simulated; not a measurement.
{"formula": "TiV2Sb", "space_group": "P4_2/mmc", "property": "altermagnetism and spin splitting", "method": {"name": "r²SCAN", "program": "dft", "known_error": "Its classing of a given order agreed with a second analysis for all 137 antiferromagnets in our tests, so it is as sure as the calculated order and structure."}, "notes": ["The values leave out spin–orbit coupling.", "The remaining notes are on the crystal's structure and ground state.", "r²SCAN can give a metal moments that are too large, or that the real one lacks, and can choose the wrong order."], "structure": {"cell": {"a": 5.032, "c": 5.092}, "sites": [["Ti", "2e", 0, 0, 0.25], ["V", "4k", 0.2445, 0.5, 0.5], ["Sb", "2c", 0, 0.5, 0]], "relaxed_in": "r²SCAN", "starting_structure": "a calculated one from the Open Quantum Materials Database"}, "values": {"is_altermagnet": false, "largest_spin_moment_within_a_sphere_μB": 1.34, "best_other_order_less_best_altermagnet_meV_per_magnetic_atom": -51}, "ground_state": {"method": "r²SCAN", "program": "dft", "energy_above_hull_meV_per_atom": 39, "magnetic_order": "antiferromagnetic"}, "notes_on_the_results": {"notes": ["In the calculated order, spins are opposed in all of the V–V pairs at 2.46 Å and in all at 2.57 Å. The real crystal's pattern can be another.", "It isn't an altermagnet, since a translation takes one spin's atoms to the other's, which makes the two spins' bands the same at every k-point. Of the orders that were searched, the best altermagnet lies 51 meV per V higher. That compares the best order of each sort on the structure and k-points of the search's rougher runs, and so leaves out what each gains by relaxing."]}}